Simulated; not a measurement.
{"formula": "Cs2AuCl", "space_group": "Cmcm", "property": "Bader charges", "method": {"name": "r²SCAN+rVV10, with Bader's analysis of the density", "program": "our DFT code", "known_error": "In our tests on over 100 crystals, our DFT code's and VASP's mean charges of an element differed by 0.01 e in the median, and by about 0.3 e at most, in perchlorates, where our DFT code's match a calculation with all the electrons."}, "notes": ["Sites are numbered by element in the order of the structure's list, and are given only where an element's atoms differ by 0.05 e or more.", "A Bader charge is not an oxidation state: in a salt it's usually smaller, and in an alloy it also counts how the atoms share the space.", "Our own script averages the atoms' charges, and gives any maximum of the density on a bond between two like atoms of a non-metal or metalloid to those atoms.", "The values leave out spin–orbit coupling."], "caution": "The crystal's structure or ground state is in some doubt; see the notes after the results.", "structure": {"cell": {"a": 4.954, "b": 26.715, "c": 4.865}, "sites": [["Cs", "4c", 0, 0.0648, 0.25], ["Cs", "4c", 0, 0.319, 0.25], ["Au", "4c", 0, 0.4682, 0.25], ["Cl", "4c", 0, 0.191, 0.25]], "relaxed_in": "r²SCAN+rVV10", "starting_structure": "a calculated one from the Alexandria database"}, "values": {"mean_charges_e": {"Cs": 0.8, "Au": -0.74, "Cl": -0.85}, "charges_of_unlike_sites_e": {"Cs1": 0.76, "Cs2": 0.84}, "mean_basin_volumes_Å3": {"Cs": 39.5, "Au": 39.1, "Cl": 39.4}}, "ground_state": {"method": "r²SCAN+rVV10", "program": "our DFT code", "energy_above_hull_meV_per_atom": 34, "magnetic_order": "none"}, "notes_on_the_results": {"notes": ["The basins leave out 2% of the cell, where the density is under 0.001 electrons per bohr³.", "The remaining notes are on the crystal's structure and ground state.", "In our tests on compounds of Rh, Ir, Pd, Pt or Au with oxygen or a halogen, so narrow a gap in r²SCAN+rVV10 was typically 45 to 65% narrower than HSE06's, which may itself be too wide."]}, "run_times": {"this_property": ["Our DFT code, r²SCAN+rVV10 single point with Bader charges (8 atoms, 120 k-points): 35 s on 4 vCPUs (Intel Xeon)."]}}